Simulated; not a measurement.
{"series": "On fluorides and fluorinated surfaces, HCl hands one Cl to a metal atom, and leaves with one of the surface's halogen atoms", "what_changes": "the surface", "about": "These values are gathered from the members' own records, and the series may have further members that aren't given here. A pair of members is compared in the methods that have both. The methods disagree on it if two put it in opposite orders, each by more than any stated margin, and it's otherwise too close to tell if one is within that margin. Signs are counted likewise. A percentage is null where the mean size is within the margin. Agreement between methods doesn't show that they're right.", "quantities": [{"quantity": "the barrier from the lowest earlier minimum on the surface to the saddle, in eV"}, {"quantity": "the largest rise on the whole way from the reactants to the products, any desorption included, in eV", "methods_and_checks": [{"for": ["CaF₂(111)", "GaF₃(01-12) at its fivefold site", "GaF₃(01-12) with one added GaF₃ unit", "HfF₄(-111)", "HfF₄(100)", "HfF₄(100) with one added HfF₄ unit", "InF₃(01-12)", "LaF₃(0001)", "LiF(100)", "MgF₂(110)", "ScF₃(100) at its fivefold site", "ScF₃(100) at its sixfold site", "SnF₄(001)", "YF₃(010)", "ZnF₂(110)", "ZnF₂(110) with one added ZnF₂ unit", "amorphous AlF₃", "amorphous AlOF", "amorphous Al₂O₃ with 7.2 F per nm²", "amorphous HfF₄", "amorphous HfOF₂", "amorphous HfO₂ with 6.7 F per nm²", "fluorinated bixbyite In₂O₃(111), with 3.4 F per nm²", "fluorinated bixbyite Y₂O₃(111), with 3.1 F per nm²", "fluorinated monoclinic HfO₂(-111), with 18.3 F per nm²", "fluorinated monoclinic ZrO₂(-111), with 18.0 F per nm²", "fluorinated rutile SnO₂(110), with 9.3 F per nm²", "fluorinated wurtzite ZnO(10-10), with 11.9 F per nm²", "fluorinated α-Al₂O₃(0001), with 10.2 F per nm²", "fluorinated α-Al₂O₃(0001), with 15.3 F per nm²", "fluorinated β-Ga₂O₃(010), with 11.6 F per nm²", "α-AlF₃(01-12) at its fivefold site", "α-AlF₃(01-12) at its sixfold site", "α-AlF₃(01-12) with one added AlF₃ unit", "α-AlF₃(11-20)", "β-PbF₂(111)", "β-ZrF₄(-111)", "β-ZrF₄(100)", "β-ZrF₄(100) with one added ZrF₄ unit"], "about": "A model of a step in thermal atomic layer etching. Materials and reagents are varied systematically, so this pair needn't be a known or workable etch. A star marks what is bound to the surface. Each gas is the one written molecule, though some would condense or form dimers, as those of Al and Ga do strongly. Plane-wave PAW DFT on slabs in the DFT code, with no zero-point terms. A learned potential proposed the structures, r²SCAN+rVV10 converged them, and any other method is a single point on those. This sort missed our check against the temperatures at which chlorosilanes begin to exchange Cl for F on fluoride powders, which tests only an order. Over 14 cases, the path's highest point over the free reagent in r²SCAN+rVV10 put 16 of 22 like pairs (73%) in the measured order, where the mark was 75% and chance gives 50%. No other reagent or sort of surface was tested. Si(CH₃)₄, which doesn't react, lay above SiCl₄ on 5 of the 5 fluorides that have both values, where the mark was 5 of 6. No single step's measured barrier was found. RPBE has no dispersion term, so can put a state that dispersion binds, as it does a large adsorbed molecule, far too high. The methods' agreement is therefore also counted without it. A search with twice the effort and another seed led DFT to a highest saddle or a product over 0.1 eV lower in 8 of 28 repeated cases (by up to 1.19 eV), and to another sort of outcome in 3. On bare oxides alone, it found a lower one in 4 of 7. "}, {"for": ["amorphous SiO₂ with 4.1 F per nm²", "α-cristobalite SiO₂(101) with 4.9 F per nm²", "β-Si₃N₄(0001) with 6.0 F and 6.0 NH per nm²"], "about": "A model of a step in thermal atomic layer etching. Materials and reagents are varied systematically, so this pair needn't be a known or workable etch. A star marks what is bound to the surface. Each gas is the one written molecule, though some would condense or form dimers, as those of Al and Ga do strongly. Plane-wave PAW DFT on slabs in the DFT code, with no zero-point terms. A learned potential proposed the structures, r²SCAN+rVV10 converged them, and any other method is a single point on those. This sort missed our check against the temperatures at which chlorosilanes begin to exchange Cl for F on fluoride powders, which tests only an order. Over 14 cases, the path's highest point over the free reagent in r²SCAN+rVV10 put 16 of 22 like pairs (73%) in the measured order, where the mark was 75% and chance gives 50%. No other reagent or sort of surface was tested. Si(CH₃)₄, which doesn't react, lay above SiCl₄ on 5 of the 5 fluorides that have both values, where the mark was 5 of 6. No single step's measured barrier was found. RPBE has no dispersion term, so can put a state that dispersion binds, as it does a large adsorbed molecule, far too high. The methods' agreement is therefore also counted without it. A value “on a cluster” is a hybrid's on the slab, corrected to the named method on a cluster that is cut from it, and so isn't independent of that hybrid's. A search with twice the effort and another seed led DFT to a highest saddle or a product over 0.1 eV lower in 8 of 28 repeated cases (by up to 1.19 eV), and to another sort of outcome in 3. On bare oxides alone, it found a lower one in 4 of 7. "}], "members": [{"member": "CaF₂(111)", "note": "F* + HCl → Cl* + HF. H goes to a bridging F of the same Ca atom. The H–F bond is already made at the path's start, and its forming may have a barrier. In r²SCAN+rVV10 this path's own products lie 0.2 eV above the saddle. In r²SCAN+rVV10 it is the leaving molecule's desorption (with any later settling of the surface), after the exchange, from the most strongly bound state that a separate search found, into which no path was calculated. Along the path alone it's 0.46 eV.", "HSE06-D3(BJ)": 0.68, "rev-vdW-DF2": 0.64, "RPBE": 0.34, "ωB97M-V": 0.6}, {"member": "GaF₃(01-12) at its fivefold site", "note": "F* + HCl → Cl* + HF. H goes to a terminal F that isn't bonded to that Ga atom. Once the gas had left, the ligand moved to another atom. The path was followed only to where the leaving halogen is still bonded to the surface, so a saddle may follow, and the rise may be larger. In r²SCAN+rVV10 it is the leaving molecule's desorption (with any later settling of the surface), after the exchange, from the most strongly bound state that a separate search found, into which no path was calculated. Along the path alone it's 1.00 eV. No saddle was found on its path. Its own record lists a doubt. Its path starts with one bond already parted, for which no saddle was located.", "r²SCAN+rVV10": 1.47, "HSE06-D3(BJ)": 1.23, "rev-vdW-DF2": 1.2, "RPBE": 0.69, "ωB97M-V": 1.31}, {"member": "GaF₃(01-12) with one added GaF₃ unit", "note": "F* + HCl → Cl* + HF. H goes to a bridging F of the same Ga atom. The path also pulls the metal atom from its site. Another pose relaxed to a reacted state, so there may be an easier way. Its path ends far above the lowest product."}, {"member": "HfF₄(-111)", "note": "F* + HCl → Cl* + HF. H goes to a terminal F of the same Hf atom. In r²SCAN+rVV10 this path's own products lie 0.3 eV above the saddle. In r²SCAN+rVV10 it is the leaving molecule's desorption (with any later settling of the surface), after the exchange, from the most strongly bound state that a separate search found, into which no path was calculated. Along the path alone it's 0.74 eV. Its own record lists a doubt.", "r²SCAN+rVV10": 0.85, "HSE06-D3(BJ)": 0.68, "rev-vdW-DF2": 0.64, "RPBE": 0.47, "ωB97M-V": 0.73}, {"member": "HfF₄(100)", "note": "F* + HCl → Cl* + HF. H goes to a terminal F of the same Hf atom. In r²SCAN+rVV10 this path's own products lie 0.4 eV above the saddle.", "r²SCAN+rVV10": 0.96, "HSE06-D3(BJ)": 0.75, "rev-vdW-DF2": 0.78, "RPBE": 0.51, "ωB97M-V": 0.88}, {"member": "HfF₄(100) with one added HfF₄ unit", "note": "F* + HCl → Cl* + HF. H goes to a terminal F that isn't bonded to that Hf atom. In r²SCAN+rVV10 this path's own products lie 0.8 eV above the saddle. Its rise runs up to a product that has a lower form."}, {"member": "InF₃(01-12)", "note": "F* + HCl → Cl* + HF. H goes to a bridging F of the same In atom. In r²SCAN+rVV10 it is the leaving molecule's desorption (with any later settling of the surface), after the exchange, from the most strongly bound state that a separate search found, into which no path was calculated. Along the path alone it's 0.74 eV.", "r²SCAN+rVV10": 1.16, "HSE06-D3(BJ)": 1.05, "rev-vdW-DF2": 1.03, "RPBE": 0.7, "ωB97M-V": 1.02}, {"member": "LaF₃(0001)", "note": "F* + HCl → Cl* + HF. H goes to a bridging F of the same La atom. In r²SCAN+rVV10 this path's own products lie 0.3 eV above the saddle. In r²SCAN+rVV10 it is the leaving molecule's desorption (with any later settling of the surface), after the exchange, from the most strongly bound state that a separate search found, into which no path was calculated. Along the path alone it's 0.55 eV.", "r²SCAN+rVV10": 0.84, "HSE06-D3(BJ)": 0.75, "rev-vdW-DF2": 0.72, "RPBE": 0.35, "ωB97M-V": 0.75}, {"member": "LiF(100)", "note": "F* + HCl → Cl* + HF. H goes to a bridging F of the same Li atom. A learned potential found a lower route with no saddle. Its own record lists a doubt.", "r²SCAN+rVV10": 0.83, "HSE06-D3(BJ)": 0.76, "rev-vdW-DF2": 0.79, "RPBE": 0.68, "ωB97M-V": 0.84}, {"member": "MgF₂(110)", "note": "F* + HCl → Cl* + HF. H goes to a bridging F that isn't bonded to that Mg atom. Once the gas had left, the ligand moved to another atom. The path was followed only to where the leaving halogen is still bonded to the surface, so a saddle may follow, and the rise may be larger. No saddle was found on its path. Its own record lists a doubt.", "r²SCAN+rVV10": 1.25, "HSE06-D3(BJ)": 1.06, "rev-vdW-DF2": 1.18, "RPBE": 0.85, "ωB97M-V": 1.09}, {"member": "ScF₃(100) at its fivefold site", "note": "F* + HCl → Cl* + HF. H goes to a terminal F that isn't bonded to that Sc atom. Another pose relaxed to a reacted state, so there may be an easier way. The H–F bond is already made at the path's start, and its forming may have a barrier. In r²SCAN+rVV10 this path's own products lie 0.3 eV above the saddle. Its path's highest saddle is another motion's. In r²SCAN+rVV10 it is the leaving molecule's desorption (with any later settling of the surface), after the exchange, from the most strongly bound state that a separate search found, into which no path was calculated. Along the path alone it's 1.05 eV. Its own record lists a doubt. Its path starts with one bond already parted, for which no saddle was located.", "r²SCAN+rVV10": 1.4, "HSE06-D3(BJ)": 1.25, "rev-vdW-DF2": 1.22, "RPBE": 0.8, "ωB97M-V": 1.34}, {"member": "ScF₃(100) at its sixfold site", "note": "F* + HCl → Cl* + HF. H goes to a terminal F of the same Sc atom. Another pose relaxed to a reacted state, so there may be an easier way. The path starts after a move of one of the surface's F, whose barrier is unknown. In r²SCAN+rVV10 this path's own products lie 0.5 eV above the saddle. Its rise runs up to a product that has a lower form."}, {"member": "SnF₄(001)", "note": "F* + HCl → Cl* + HF. H goes to a terminal F of the same Sn atom. No path was found."}, {"member": "YF₃(010)", "note": "F* + HCl → Cl* + HF. H goes to a bridging F of the same Y atom. In r²SCAN+rVV10 this path's own products lie 0.2 eV above the saddle. In r²SCAN+rVV10 it is the leaving molecule's desorption (with any later settling of the surface), after the exchange, from the most strongly bound state that a separate search found, into which no path was calculated. Along the path alone it's 0.64 eV. Its own record lists a doubt.", "r²SCAN+rVV10": 0.96, "HSE06-D3(BJ)": 0.81, "rev-vdW-DF2": 0.81, "RPBE": 0.38, "ωB97M-V": 0.86}, {"member": "ZnF₂(110)", "note": "F* + HCl → Cl* + HF. H goes to a bridging F that isn't bonded to that Zn atom. No saddle was found on its path, and the barrier is unknown."}, {"member": "ZnF₂(110) with one added ZnF₂ unit", "note": "F* + HCl → Cl* + HF. H goes to a bridging F of the same Zn atom. In r²SCAN+rVV10 this path's own products lie 0.7 eV above the saddle. Its path ends far above the lowest product."}, {"member": "amorphous AlF₃", "note": "F* + HCl → Cl* + HF. H goes to a terminal F of the same Al atom. In r²SCAN+rVV10 this path's own products lie 0.2 eV above the saddle. No path was converged up to one of its minima, so a higher saddle may lie there. Its own record lists a doubt. It counts from the gas bound at another site.", "r²SCAN+rVV10": 1.17, "HSE06-D3(BJ)": 0.98, "rev-vdW-DF2": 1.03, "RPBE": 0.76, "ωB97M-V": 1.06}, {"member": "amorphous AlOF", "note": "F* + HCl → Cl* + HF. H goes to a bridging F of the same Al atom. In r²SCAN+rVV10 this path's own products lie 0.1 eV above the saddle. No path was converged up to one of its minima, so a higher saddle may lie there. Its starting surface lies 0.2 eV above its lowest form. Its own record lists a doubt. It counts from the gas bound at another site.", "r²SCAN+rVV10": 1.03, "HSE06-D3(BJ)": 0.85, "rev-vdW-DF2": 0.89, "RPBE": 0.99, "ωB97M-V": 0.87}, {"member": "amorphous Al₂O₃ with 7.2 F per nm²", "note": "F* + HCl → Cl* + HF. H goes to a terminal F of the same Al atom. In r²SCAN+rVV10 this path's own products lie 0.1 eV above the saddle. It's on the prepared surface, which can rebuild to a lower form. Its own record lists a doubt. It counts from the gas bound at another site.", "r²SCAN+rVV10": 0.84, "HSE06-D3(BJ)": 0.73, "rev-vdW-DF2": 0.78, "RPBE": 0.64, "ωB97M-V": 0.87}, {"member": "amorphous HfF₄", "note": "F* + HCl → Cl* + HF. H goes to a terminal F of the same Hf atom. In r²SCAN+rVV10 this path's own products lie 0.5 eV above the saddle. Its own record lists a doubt. ", "HSE06-D3(BJ)": 0.55, "rev-vdW-DF2": 0.59, "RPBE": 0.34, "ωB97M-V": 0.68}, {"member": "amorphous HfOF₂", "note": "F* + HCl → Cl* + HF. H goes to a terminal F of the same Hf atom. In r²SCAN+rVV10 this path's own products lie 0.2 eV above the saddle. Its starting surface lies 0.2 eV above its lowest form. Its own record lists a doubt. It counts from the gas bound at another site.", "r²SCAN+rVV10": 0.84, "HSE06-D3(BJ)": 0.7, "rev-vdW-DF2": 0.75, "RPBE": 0.57, "ωB97M-V": 0.76}, {"member": "amorphous HfO₂ with 6.7 F per nm²", "note": "F* + HCl → Cl* + HF. H goes to a terminal F of the same Hf atom. In r²SCAN+rVV10 this path's own products lie 0.4 eV above the saddle. The whole face can rebuild to a lower form. Its starting surface lies 0.2 eV above its lowest form. In r²SCAN+rVV10 it is the leaving molecule's desorption (with any later settling of the surface), after the exchange, from the most strongly bound state that a separate search found, into which no path was calculated. Along the path alone it's 0.96 eV. Its own record lists a doubt. ", "r²SCAN+rVV10": 1.16, "HSE06-D3(BJ)": 1.07, "rev-vdW-DF2": 0.99, "RPBE": 0.64, "ωB97M-V": 1.03}, {"member": "amorphous SiO₂ with 4.1 F per nm²", "note": "F* + HCl → Cl* + HF. H goes to a terminal F of the same Si atom. It's on the prepared surface, which can rebuild to a lower form. Its own record lists a doubt.", "r²SCAN+rVV10": 1.86, "CCSD(T) on a cluster": 2.19, "HSE06-D3(BJ)": 1.96, "rev-vdW-DF2": 1.8, "RPBE": 1.87, "ωB97M-V": 2.01}, {"member": "fluorinated bixbyite In₂O₃(111), with 3.4 F per nm²", "note": "F* + HCl → Cl* + HF. H goes to a bridging F of the same In atom. Another pose relaxed to a reacted state, so there may be an easier way. Its own record lists a doubt.", "r²SCAN+rVV10": 1.1, "HSE06-D3(BJ)": 1.0, "rev-vdW-DF2": 0.91, "RPBE": 0.67, "ωB97M-V": 1.0}, {"member": "fluorinated bixbyite Y₂O₃(111), with 3.1 F per nm²", "note": "F* + HCl → Cl* + HF. H goes to a bridging F that isn't bonded to that Y atom. Once the gas had left, the ligand moved to another atom. No saddle was found on its path, and the barrier is unknown."}, {"member": "fluorinated monoclinic HfO₂(-111), with 18.3 F per nm²", "note": "F* + HCl → Cl* + HF. H goes to a terminal F that isn't bonded to that Hf atom. Once the gas had left, the ligand moved to another atom. The path was followed only to where the leaving halogen is still bonded to the surface, so a saddle may follow, and the rise may be larger. It's on the prepared surface, which can rebuild to a lower form. No saddle was found on its path. Its own record lists a doubt.", "r²SCAN+rVV10": 0.86, "HSE06-D3(BJ)": 0.68, "rev-vdW-DF2": 0.73, "RPBE": 0.64, "ωB97M-V": 0.77}, {"member": "fluorinated monoclinic ZrO₂(-111), with 18.0 F per nm²", "note": "F* + HCl → Cl* + HF. H goes to a terminal F that isn't bonded to that Zr atom. Once the gas had left, the ligand moved to another atom. It's on the prepared surface, which can rebuild to a lower form. No saddle was found on its path, and the barrier is unknown."}, {"member": "fluorinated rutile SnO₂(110), with 9.3 F per nm²", "note": "F* + HCl → Cl* + HF. H goes to a terminal F of the same Sn atom. Its own record lists a doubt.", "r²SCAN+rVV10": 0.86, "HSE06-D3(BJ)": 0.97, "rev-vdW-DF2": 0.84, "RPBE": 1.14}, {"member": "fluorinated wurtzite ZnO(10-10), with 11.9 F per nm²", "note": "F* + HCl → Cl* + HF. H goes to a bridging F of the same Zn atom. A rearrangement probably hides the desorption's cost, so it may be far too low. It's on the prepared surface, which can rebuild to a lower form. In r²SCAN+rVV10 it is the leaving molecule's desorption (with any later settling of the surface), after the exchange, from the most strongly bound state that a separate search found, into which no path was calculated. Along the path alone it's 0.08 eV. Its own record lists a doubt.", "r²SCAN+rVV10": 0.58, "HSE06-D3(BJ)": 0.4, "rev-vdW-DF2": 0.39, "RPBE": 0.41, "ωB97M-V": 0.48}, {"member": "fluorinated α-Al₂O₃(0001), with 10.2 F per nm²", "note": "F* + HCl → Cl* + HF. H goes to a terminal F of the same Al atom. It's on the prepared surface, which can rebuild to a lower form. In r²SCAN+rVV10 it is the leaving molecule's desorption (with any later settling of the surface), after the exchange, from the most strongly bound state that a separate search found, into which no path was calculated. Along the path alone it's 0.65 eV. No saddle was found on its path. Its own record lists a doubt.", "r²SCAN+rVV10": 0.9, "HSE06-D3(BJ)": 0.72, "rev-vdW-DF2": 0.7, "RPBE": 0.46, "ωB97M-V": 0.79}, {"member": "fluorinated α-Al₂O₃(0001), with 15.3 F per nm²", "note": "F* + HCl → Cl* + HF. H goes to a bridging F of the same Al atom. A learned potential found a lower route with no saddle. Its own record lists a doubt.", "r²SCAN+rVV10": 3.32, "HSE06-D3(BJ)": 3.28, "rev-vdW-DF2": 3.32, "RPBE": 3.76, "ωB97M-V": 3.36}, {"member": "fluorinated β-Ga₂O₃(010), with 11.6 F per nm²", "note": "F* + HCl → Cl* + HF. H goes to a bridging F of the same Ga atom. The H–F bond is already made at the path's start, and its forming may have a barrier. In r²SCAN+rVV10 this path's own products lie 0.4 eV above the saddle. It's on the prepared surface, which can rebuild to a lower form. Only a later part of the step has a saddle."}, {"member": "α-AlF₃(01-12) at its fivefold site", "note": "F* + HCl → Cl* + HF. H goes to a terminal F that isn't bonded to that Al atom. Once the gas had left, the ligand moved to another atom. The path was followed only to where the leaving halogen is still bonded to the surface, so a saddle may follow, and the rise may be larger. In r²SCAN+rVV10 it is the leaving molecule's desorption (with any later settling of the surface), after the exchange, from the most strongly bound state that a separate search found, into which no path was calculated. Along the path alone it's 1.47 eV. No saddle was found on its path. Its own record lists a doubt.", "r²SCAN+rVV10": 1.65, "HSE06-D3(BJ)": 1.43, "rev-vdW-DF2": 1.43, "RPBE": 0.92, "ωB97M-V": 1.5}, {"member": "α-AlF₃(01-12) at its sixfold site", "note": "F* + HCl → Cl* + HF. H goes to a terminal F of the same Al atom. The path starts after a move of one of the surface's F, whose barrier is unknown. No path was converged up to one of its minima, so a higher saddle may lie there. In r²SCAN+rVV10 another proposed path, which the kept run didn't follow, has a saddle 0.6 eV lower. Its path's highest saddle is another motion's. In r²SCAN+rVV10 it is the leaving molecule's desorption (with any later settling of the surface), after the exchange, from the most strongly bound state that a separate search found, into which no path was calculated. Along the path alone it's 1.50 eV. Its own record lists a doubt.", "r²SCAN+rVV10": 1.66, "HSE06-D3(BJ)": 1.44, "rev-vdW-DF2": 1.43, "RPBE": 0.98, "ωB97M-V": 1.51}, {"member": "α-AlF₃(01-12) with one added AlF₃ unit", "note": "F* + HCl → Cl* + HF. H goes to a terminal F of the same Al atom. No path was converged up to one of its minima, so a higher saddle may lie there. Its own record lists a doubt. It counts from the gas bound at another site.", "r²SCAN+rVV10": 1.62, "HSE06-D3(BJ)": 1.57, "rev-vdW-DF2": 1.49, "RPBE": 1.19, "ωB97M-V": 1.6}, {"member": "α-AlF₃(11-20)", "note": "F* + HCl → Cl* + HF. H goes to a terminal F of the same Al atom. In r²SCAN+rVV10 this path's own products lie 0.7 eV above the saddle.", "r²SCAN+rVV10": 1.31, "HSE06-D3(BJ)": 1.12, "rev-vdW-DF2": 1.11, "RPBE": 0.66, "ωB97M-V": 1.19}, {"member": "α-cristobalite SiO₂(101) with 4.9 F per nm²", "note": "F* + HCl → Cl* + HF. H goes to a terminal F of the same Si atom.", "r²SCAN+rVV10": 1.77, "CCSD(T) on a cluster": 2.08, "HSE06-D3(BJ)": 1.83, "rev-vdW-DF2": 1.68, "RPBE": 1.89, "ωB97M-V": 1.9}, {"member": "β-PbF₂(111)", "note": "F* + HCl → Cl* + HF. H goes to a bridging F of the same Pb atom. With a first anionic ligand this site rebuilds locally, which in three cases gained only 0.1 to 0.2 eV in r²SCAN+rVV10. The other methods probably differ mostly over that, and not over the exchange. The vacancy rebuilds likewise. It's on the prepared surface, which can rebuild to a lower form. No saddle was found on its path. Its own record lists a doubt. Its path starts with one bond already parted, for which no saddle was located.", "r²SCAN+rVV10": 0.72, "HSE06-D3(BJ)": 0.64, "rev-vdW-DF2": 0.65, "RPBE": 0.83, "ωB97M-V": 0.66}, {"member": "β-Si₃N₄(0001) with 6.0 F and 6.0 NH per nm²", "note": "F* + HCl → Cl* + HF. H goes to a terminal F of the same Si atom. Its own record lists a doubt.", "r²SCAN+rVV10": 2.13, "CCSD(T) on a cluster": 2.41, "HSE06-D3(BJ)": 2.18, "rev-vdW-DF2": 2.0, "RPBE": 2.26, "ωB97M-V": 2.23}, {"member": "β-ZrF₄(-111)", "note": "F* + HCl → Cl* + HF. H goes to a terminal F of the same Zr atom. In r²SCAN+rVV10 this path's own products lie 0.2 eV above the saddle.", "r²SCAN+rVV10": 0.68, "HSE06-D3(BJ)": 0.6, "rev-vdW-DF2": 0.62, "RPBE": 0.63, "ωB97M-V": 0.7}, {"member": "β-ZrF₄(100)", "note": "F* + HCl → Cl* + HF. H goes to a terminal F of the same Zr atom. Another pose relaxed to a reacted state, so there may be an easier way. In r²SCAN+rVV10 this path's own products lie 0.3 eV above the saddle. Its own record lists a doubt.", "r²SCAN+rVV10": 0.92, "HSE06-D3(BJ)": 0.73, "rev-vdW-DF2": 0.76, "RPBE": 0.53, "ωB97M-V": 0.87}, {"member": "β-ZrF₄(100) with one added ZrF₄ unit", "note": "F* + HCl → Cl* + HF. H goes to a terminal F that isn't bonded to that Zr atom. In r²SCAN+rVV10 this path's own products lie 0.7 eV above the saddle. Its rise runs up to a product that has a lower form."}]}, {"quantity": "the saddle's energy from the gas, in eV"}, {"quantity": "the adsorption energy, in eV", "methods_and_checks": [{"for": ["CaF₂(111)", "GaF₃(01-12) with one added GaF₃ unit", "HfF₄(-111)", "HfF₄(100)", "HfF₄(100) with one added HfF₄ unit", "InF₃(01-12)", "LaF₃(0001)", "LiF(100)", "MgF₂(110)", "ScF₃(100) at its sixfold site", "SnF₄(001)", "YF₃(010)", "ZnF₂(110) with one added ZnF₂ unit", "amorphous AlF₃", "amorphous AlOF", "amorphous Al₂O₃ with 7.2 F per nm²", "amorphous HfF₄", "amorphous HfOF₂", "amorphous HfO₂ with 6.7 F per nm²", "fluorinated bixbyite In₂O₃(111), with 3.4 F per nm²", "fluorinated monoclinic HfO₂(-111), with 18.3 F per nm²", "fluorinated monoclinic ZrO₂(-111), with 18.0 F per nm²", "fluorinated rutile SnO₂(110), with 9.3 F per nm²", "fluorinated wurtzite ZnO(10-10), with 11.9 F per nm²", "fluorinated α-Al₂O₃(0001), with 10.2 F per nm²", "fluorinated α-Al₂O₃(0001), with 15.3 F per nm²", "fluorinated β-Ga₂O₃(010), with 11.6 F per nm²", "α-AlF₃(01-12) at its fivefold site", "α-AlF₃(01-12) at its sixfold site", "α-AlF₃(01-12) with one added AlF₃ unit", "α-AlF₃(11-20)", "β-ZrF₄(-111)", "β-ZrF₄(100)", "β-ZrF₄(100) with one added ZrF₄ unit"], "about": "A model of a step in thermal atomic layer etching. Materials and reagents are varied systematically, so this pair needn't be a known or workable etch. A star marks what is bound to the surface. Each gas is the one written molecule, though some would condense or form dimers, as those of Al and Ga do strongly. Plane-wave PAW DFT on slabs in the DFT code, with no zero-point terms. A learned potential proposed the structures, r²SCAN+rVV10 converged them, and any other method is a single point on those. This sort missed our check against the temperatures at which chlorosilanes begin to exchange Cl for F on fluoride powders, which tests only an order. Over 14 cases, the path's highest point over the free reagent in r²SCAN+rVV10 put 16 of 22 like pairs (73%) in the measured order, where the mark was 75% and chance gives 50%. No other reagent or sort of surface was tested. Si(CH₃)₄, which doesn't react, lay above SiCl₄ on 5 of the 5 fluorides that have both values, where the mark was 5 of 6. No single step's measured barrier was found. RPBE has no dispersion term, so can put a state that dispersion binds, as it does a large adsorbed molecule, far too high. The methods' agreement is therefore also counted without it. A search with twice the effort and another seed led DFT to a highest saddle or a product over 0.1 eV lower in 8 of 28 repeated cases (by up to 1.19 eV), and to another sort of outcome in 3. On bare oxides alone, it found a lower one in 4 of 7. "}, {"for": ["amorphous SiO₂ with 4.1 F per nm²", "α-cristobalite SiO₂(101) with 4.9 F per nm²", "β-Si₃N₄(0001) with 6.0 F and 6.0 NH per nm²"], "about": "A model of a step in thermal atomic layer etching. Materials and reagents are varied systematically, so this pair needn't be a known or workable etch. A star marks what is bound to the surface. Each gas is the one written molecule, though some would condense or form dimers, as those of Al and Ga do strongly. Plane-wave PAW DFT on slabs in the DFT code, with no zero-point terms. A learned potential proposed the structures, r²SCAN+rVV10 converged them, and any other method is a single point on those. This sort missed our check against the temperatures at which chlorosilanes begin to exchange Cl for F on fluoride powders, which tests only an order. Over 14 cases, the path's highest point over the free reagent in r²SCAN+rVV10 put 16 of 22 like pairs (73%) in the measured order, where the mark was 75% and chance gives 50%. No other reagent or sort of surface was tested. Si(CH₃)₄, which doesn't react, lay above SiCl₄ on 5 of the 5 fluorides that have both values, where the mark was 5 of 6. No single step's measured barrier was found. RPBE has no dispersion term, so can put a state that dispersion binds, as it does a large adsorbed molecule, far too high. The methods' agreement is therefore also counted without it. A value “on a cluster” is a hybrid's on the slab, corrected to the named method on a cluster that is cut from it, and so isn't independent of that hybrid's. A search with twice the effort and another seed led DFT to a highest saddle or a product over 0.1 eV lower in 8 of 28 repeated cases (by up to 1.19 eV), and to another sort of outcome in 3. On bare oxides alone, it found a lower one in 4 of 7. "}], "members": [{"member": "CaF₂(111)", "note": "F* + HCl → Cl* + HF.", "r²SCAN+rVV10": -0.45, "HSE06-D3(BJ)": -0.47, "rev-vdW-DF2": -0.33, "RPBE": 0.02, "ωB97M-V": -0.26}, {"member": "GaF₃(01-12) with one added GaF₃ unit", "note": "No reliable value was found."}, {"member": "HfF₄(-111)", "note": "F* + HCl → Cl* + HF. Its own record lists a doubt.", "r²SCAN+rVV10": -0.52, "HSE06-D3(BJ)": -0.42, "rev-vdW-DF2": -0.33, "RPBE": 0.47, "ωB97M-V": -0.47}, {"member": "HfF₄(100)", "note": "F* + HCl → Cl* + HF.", "r²SCAN+rVV10": -0.72, "HSE06-D3(BJ)": -0.6, "rev-vdW-DF2": -0.53, "RPBE": 0.15, "ωB97M-V": -0.66}, {"member": "HfF₄(100) with one added HfF₄ unit", "note": "F* + HCl → Cl* + HF. Its starting surface lies 0.1 eV above its lowest form. Its own record lists a doubt.", "r²SCAN+rVV10": -0.72, "HSE06-D3(BJ)": -0.59, "rev-vdW-DF2": -0.49, "RPBE": 0.24, "ωB97M-V": -0.6}, {"member": "InF₃(01-12)", "note": "F* + HCl → Cl* + HF.", "r²SCAN+rVV10": -0.4, "HSE06-D3(BJ)": -0.29, "rev-vdW-DF2": -0.3, "RPBE": 0.12, "ωB97M-V": -0.34}, {"member": "LaF₃(0001)", "note": "F* + HCl → Cl* + HF.", "r²SCAN+rVV10": -0.56, "HSE06-D3(BJ)": -0.55, "rev-vdW-DF2": -0.48, "RPBE": -0.07, "ωB97M-V": -0.51}, {"member": "LiF(100)", "note": "F* + HCl → Cl* + HF. Its own record lists a doubt.", "r²SCAN+rVV10": -0.33, "HSE06-D3(BJ)": -0.38, "rev-vdW-DF2": -0.28, "RPBE": -0.05, "ωB97M-V": -0.24}, {"member": "MgF₂(110)", "note": "F* + HCl → Cl* + HF. Once the gas had left, the ligand moved to another atom. Its own record lists a doubt.", "r²SCAN+rVV10": -0.9, "HSE06-D3(BJ)": -0.84, "rev-vdW-DF2": -0.77, "RPBE": -0.32, "ωB97M-V": -0.77}, {"member": "ScF₃(100) at its sixfold site", "note": "F* + HCl → Cl* + HF. Its own record lists a doubt.", "r²SCAN+rVV10": -0.4, "HSE06-D3(BJ)": -0.22, "rev-vdW-DF2": -0.24, "RPBE": 0.2, "ωB97M-V": -0.41}, {"member": "SnF₄(001)", "note": "F* + HCl → Cl* + HF.", "r²SCAN+rVV10": -0.28, "HSE06-D3(BJ)": -0.21, "rev-vdW-DF2": -0.18, "RPBE": 0.18, "ωB97M-V": -0.25}, {"member": "YF₃(010)", "note": "F* + HCl → Cl* + HF. Its own record lists a doubt.", "r²SCAN+rVV10": -0.52, "HSE06-D3(BJ)": -0.47, "rev-vdW-DF2": -0.41, "RPBE": 0.05, "ωB97M-V": -0.44}, {"member": "ZnF₂(110) with one added ZnF₂ unit", "note": "F* + HCl → Cl* + HF. Its own record lists a doubt.", "r²SCAN+rVV10": -0.69, "HSE06-D3(BJ)": -0.61, "rev-vdW-DF2": -0.59, "RPBE": -0.33, "ωB97M-V": -0.6}, {"member": "amorphous AlF₃", "note": "F* + HCl → Cl* + HF. Its own record lists a doubt.", "r²SCAN+rVV10": -0.84, "rev-vdW-DF2": -0.7, "RPBE": -0.22, "ωB97M-V": -0.76}, {"member": "amorphous AlOF", "note": "F* + HCl → Cl* + HF. Its starting surface lies 0.2 eV above its lowest form. Its own record lists a doubt.", "r²SCAN+rVV10": -0.7, "HSE06-D3(BJ)": -0.64, "rev-vdW-DF2": -0.5, "RPBE": 0.13, "ωB97M-V": -0.59}, {"member": "amorphous Al₂O₃ with 7.2 F per nm²", "note": "F* + HCl → Cl* + HF. It's on the prepared surface, which can rebuild to a lower form. Its own record lists a doubt.", "r²SCAN+rVV10": -0.6, "HSE06-D3(BJ)": -0.59, "rev-vdW-DF2": -0.53, "RPBE": -0.2, "ωB97M-V": -0.58}, {"member": "amorphous HfF₄", "note": "F* + HCl → Cl* + HF. Its own record lists a doubt. ", "r²SCAN+rVV10": -0.55, "HSE06-D3(BJ)": -0.45, "rev-vdW-DF2": -0.38, "RPBE": 0.18, "ωB97M-V": -0.51}, {"member": "amorphous HfOF₂", "note": "F* + HCl → Cl* + HF. Its starting surface lies 0.2 eV above its lowest form. Its own record lists a doubt.", "r²SCAN+rVV10": -0.58, "HSE06-D3(BJ)": -0.53, "rev-vdW-DF2": -0.48, "RPBE": -0.06, "ωB97M-V": -0.51}, {"member": "amorphous HfO₂ with 6.7 F per nm²", "note": "F* + HCl → Cl* + HF. The whole face can rebuild to a lower form. Its starting surface lies 0.2 eV above its lowest form. Its own record lists a doubt.", "r²SCAN+rVV10": -0.71, "HSE06-D3(BJ)": -0.7, "rev-vdW-DF2": -0.58, "RPBE": -0.18, "ωB97M-V": -0.56}, {"member": "amorphous SiO₂ with 4.1 F per nm²", "note": "F* + HCl → Cl* + HF. It's on the prepared surface, which can rebuild to a lower form. Its own record lists a doubt.", "r²SCAN+rVV10": -0.29, "CCSD(T) on a cluster": -0.27, "HSE06-D3(BJ)": -0.31, "rev-vdW-DF2": -0.25, "ωB97M-V": -0.28}, {"member": "fluorinated bixbyite In₂O₃(111), with 3.4 F per nm²", "note": "No reliable value was found."}, {"member": "fluorinated monoclinic HfO₂(-111), with 18.3 F per nm²", "note": "F* + HCl → Cl* + HF. Once the gas had left, the ligand moved to another atom. It's on the prepared surface, which can rebuild to a lower form. Its own record lists a doubt.", "r²SCAN+rVV10": -0.4, "HSE06-D3(BJ)": -0.42, "rev-vdW-DF2": -0.28, "RPBE": 0.25, "ωB97M-V": -0.36}, {"member": "fluorinated monoclinic ZrO₂(-111), with 18.0 F per nm²", "note": "F* + HCl → Cl* + HF. Once the gas had left, the ligand moved to another atom. It's on the prepared surface, which can rebuild to a lower form. Its own record lists a doubt.", "r²SCAN+rVV10": -0.38, "HSE06-D3(BJ)": -0.39, "rev-vdW-DF2": -0.28, "RPBE": 0.27, "ωB97M-V": -0.38}, {"member": "fluorinated rutile SnO₂(110), with 9.3 F per nm²", "note": "F* + HCl → Cl* + HF. Its own record lists a doubt.", "r²SCAN+rVV10": -0.34, "HSE06-D3(BJ)": -0.32, "rev-vdW-DF2": -0.28, "RPBE": 0.03}, {"member": "fluorinated wurtzite ZnO(10-10), with 11.9 F per nm²", "note": "F* + HCl → Cl* + HF. It's on the prepared surface, which can rebuild to a lower form. Its own record lists a doubt.", "r²SCAN+rVV10": -0.43, "HSE06-D3(BJ)": -0.34, "rev-vdW-DF2": -0.27, "RPBE": 0.26, "ωB97M-V": -0.36}, {"member": "fluorinated α-Al₂O₃(0001), with 10.2 F per nm²", "note": "F* + HCl → Cl* + HF. It's on the prepared surface, which can rebuild to a lower form. Its own record lists a doubt.", "r²SCAN+rVV10": -0.45, "HSE06-D3(BJ)": -0.39, "rev-vdW-DF2": -0.33, "RPBE": 0.15, "ωB97M-V": -0.37}, {"member": "fluorinated α-Al₂O₃(0001), with 15.3 F per nm²", "note": "F* + HCl → Cl* + HF. Its own record lists a doubt.", "r²SCAN+rVV10": -0.14, "HSE06-D3(BJ)": -0.17, "rev-vdW-DF2": -0.12, "RPBE": 0.05, "ωB97M-V": -0.14}, {"member": "fluorinated β-Ga₂O₃(010), with 11.6 F per nm²", "note": "No reliable value was found."}, {"member": "α-AlF₃(01-12) at its fivefold site", "note": "F* + HCl → Cl* + HF. Once the gas had left, the ligand moved to another atom. Its own record lists a doubt.", "r²SCAN+rVV10": -1.11, "HSE06-D3(BJ)": -0.99, "rev-vdW-DF2": -0.94, "RPBE": -0.37, "ωB97M-V": -0.96}, {"member": "α-AlF₃(01-12) at its sixfold site", "note": "F* + HCl → Cl* + HF. Its own record lists a doubt.", "r²SCAN+rVV10": -1.12, "HSE06-D3(BJ)": -0.99, "rev-vdW-DF2": -0.94, "RPBE": -0.37, "ωB97M-V": -0.96}, {"member": "α-AlF₃(01-12) with one added AlF₃ unit", "note": "F* + HCl → Cl* + HF. Its own record lists a doubt.", "r²SCAN+rVV10": -1.08, "HSE06-D3(BJ)": -0.96, "rev-vdW-DF2": -0.91, "RPBE": -0.35, "ωB97M-V": -0.91}, {"member": "α-AlF₃(11-20)", "note": "F* + HCl → Cl* + HF.", "r²SCAN+rVV10": -0.85, "HSE06-D3(BJ)": -0.76, "rev-vdW-DF2": -0.71, "RPBE": -0.25, "ωB97M-V": -0.73}, {"member": "α-cristobalite SiO₂(101) with 4.9 F per nm²", "note": "F* + HCl → Cl* + HF.", "r²SCAN+rVV10": -0.21, "CCSD(T) on a cluster": -0.19, "HSE06-D3(BJ)": -0.21, "rev-vdW-DF2": -0.17, "RPBE": 0.07, "ωB97M-V": -0.2}, {"member": "β-Si₃N₄(0001) with 6.0 F and 6.0 NH per nm²", "note": "F* + HCl → Cl* + HF. Its own record lists a doubt.", "r²SCAN+rVV10": -0.26, "CCSD(T) on a cluster": -0.26, "HSE06-D3(BJ)": -0.28, "rev-vdW-DF2": -0.22, "RPBE": 0.09, "ωB97M-V": -0.25}, {"member": "β-ZrF₄(-111)", "note": "F* + HCl → Cl* + HF.", "r²SCAN+rVV10": -0.41, "HSE06-D3(BJ)": -0.39, "rev-vdW-DF2": -0.33, "RPBE": 0.11, "ωB97M-V": -0.39}, {"member": "β-ZrF₄(100)", "note": "F* + HCl → Cl* + HF. Its own record lists a doubt.", "r²SCAN+rVV10": -0.66, "HSE06-D3(BJ)": -0.56, "rev-vdW-DF2": -0.48, "RPBE": 0.2, "ωB97M-V": -0.6}, {"member": "β-ZrF₄(100) with one added ZrF₄ unit", "note": "F* + HCl → Cl* + HF. Its starting surface lies 0.1 eV above its lowest form. Its own record lists a doubt.", "r²SCAN+rVV10": -0.68, "HSE06-D3(BJ)": -0.58, "rev-vdW-DF2": -0.47, "RPBE": 0.24, "ωB97M-V": -0.56}]}, {"quantity": "the reaction energy, in eV", "methods_and_checks": [{"for": ["CaF₂(111)", "GaF₃(01-12) at its fivefold site", "GaF₃(01-12) with one added GaF₃ unit", "HfF₄(-111)", "HfF₄(100)", "HfF₄(100) with one added HfF₄ unit", "InF₃(01-12)", "LaF₃(0001)", "LiF(100)", "MgF₂(110)", "ScF₃(100) at its fivefold site", "ScF₃(100) at its sixfold site", "SnF₄(001)", "YF₃(010)", "ZnF₂(110)", "ZnF₂(110) with one added ZnF₂ unit", "amorphous AlF₃", "amorphous AlOF", "amorphous Al₂O₃ with 7.2 F per nm²", "amorphous HfF₄", "amorphous HfOF₂", "amorphous HfO₂ with 6.7 F per nm²", "fluorinated bixbyite In₂O₃(111), with 3.4 F per nm²", "fluorinated bixbyite Y₂O₃(111), with 3.1 F per nm²", "fluorinated monoclinic HfO₂(-111), with 18.3 F per nm²", "fluorinated monoclinic ZrO₂(-111), with 18.0 F per nm²", "fluorinated rutile SnO₂(110), with 9.3 F per nm²", "fluorinated wurtzite ZnO(10-10), with 11.9 F per nm²", "fluorinated α-Al₂O₃(0001), with 10.2 F per nm²", "fluorinated α-Al₂O₃(0001), with 15.3 F per nm²", "fluorinated β-Ga₂O₃(010), with 11.6 F per nm²", "α-AlF₃(01-12) at its fivefold site", "α-AlF₃(01-12) at its sixfold site", "α-AlF₃(01-12) with one added AlF₃ unit", "α-AlF₃(11-20)", "β-PbF₂(111)", "β-ZrF₄(-111)", "β-ZrF₄(100)", "β-ZrF₄(100) with one added ZrF₄ unit"], "about": "A model of a step in thermal atomic layer etching. Materials and reagents are varied systematically, so this pair needn't be a known or workable etch. A star marks what is bound to the surface. Each gas is the one written molecule, though some would condense or form dimers, as those of Al and Ga do strongly. Plane-wave PAW DFT on slabs in the DFT code, with no zero-point terms. A learned potential proposed the structures, r²SCAN+rVV10 converged them, and any other method is a single point on those. This sort missed our check against the temperatures at which chlorosilanes begin to exchange Cl for F on fluoride powders, which tests only an order. Over 14 cases, the path's highest point over the free reagent in r²SCAN+rVV10 put 16 of 22 like pairs (73%) in the measured order, where the mark was 75% and chance gives 50%. No other reagent or sort of surface was tested. Si(CH₃)₄, which doesn't react, lay above SiCl₄ on 5 of the 5 fluorides that have both values, where the mark was 5 of 6. No single step's measured barrier was found. RPBE has no dispersion term, so can put a state that dispersion binds, as it does a large adsorbed molecule, far too high. The methods' agreement is therefore also counted without it. A search with twice the effort and another seed led DFT to a highest saddle or a product over 0.1 eV lower in 8 of 28 repeated cases (by up to 1.19 eV), and to another sort of outcome in 3. On bare oxides alone, it found a lower one in 4 of 7. "}, {"for": ["amorphous SiO₂ with 4.1 F per nm²", "α-cristobalite SiO₂(101) with 4.9 F per nm²", "β-Si₃N₄(0001) with 6.0 F and 6.0 NH per nm²"], "about": "A model of a step in thermal atomic layer etching. Materials and reagents are varied systematically, so this pair needn't be a known or workable etch. A star marks what is bound to the surface. Each gas is the one written molecule, though some would condense or form dimers, as those of Al and Ga do strongly. Plane-wave PAW DFT on slabs in the DFT code, with no zero-point terms. A learned potential proposed the structures, r²SCAN+rVV10 converged them, and any other method is a single point on those. This sort missed our check against the temperatures at which chlorosilanes begin to exchange Cl for F on fluoride powders, which tests only an order. Over 14 cases, the path's highest point over the free reagent in r²SCAN+rVV10 put 16 of 22 like pairs (73%) in the measured order, where the mark was 75% and chance gives 50%. No other reagent or sort of surface was tested. Si(CH₃)₄, which doesn't react, lay above SiCl₄ on 5 of the 5 fluorides that have both values, where the mark was 5 of 6. No single step's measured barrier was found. RPBE has no dispersion term, so can put a state that dispersion binds, as it does a large adsorbed molecule, far too high. The methods' agreement is therefore also counted without it. A value “on a cluster” is a hybrid's on the slab, corrected to the named method on a cluster that is cut from it, and so isn't independent of that hybrid's. A search with twice the effort and another seed led DFT to a highest saddle or a product over 0.1 eV lower in 8 of 28 repeated cases (by up to 1.19 eV), and to another sort of outcome in 3. On bare oxides alone, it found a lower one in 4 of 7. "}], "members": [{"member": "CaF₂(111)", "note": "F* + HCl → Cl* + HF.", "r²SCAN+rVV10": -0.19, "HSE06-D3(BJ)": -0.33, "rev-vdW-DF2": -0.11, "RPBE": 0.01, "ωB97M-V": -0.2}, {"member": "GaF₃(01-12) at its fivefold site", "note": "F* + HCl → Cl* + HF. Once the gas had left, the ligand moved to another atom. A first search with the ligand held on the reacting atom put it 0.2 eV higher in r²SCAN+rVV10. Its own record lists a doubt.", "r²SCAN+rVV10": -0.21, "HSE06-D3(BJ)": -0.31, "rev-vdW-DF2": -0.24, "RPBE": -0.12, "ωB97M-V": -0.26}, {"member": "GaF₃(01-12) with one added GaF₃ unit", "note": "F* + HCl → Cl* + HF. The surface after is in the lowest form that was found with the ligand on that atom, and not the path's own. r²SCAN+rVV10 chose that product, and in RPBE the path's own is lower. Its own record lists a doubt.", "r²SCAN+rVV10": -0.31, "rev-vdW-DF2": -0.34, "RPBE": -0.33, "HSE06-D3(BJ)": -0.41, "ωB97M-V": -0.36}, {"member": "HfF₄(-111)", "note": "F* + HCl → Cl* + HF. Its own record lists a doubt.", "r²SCAN+rVV10": 0.22, "HSE06-D3(BJ)": 0.13, "rev-vdW-DF2": 0.24, "RPBE": 0.3, "ωB97M-V": 0.21}, {"member": "HfF₄(100)", "note": "F* + HCl → Cl* + HF.", "r²SCAN+rVV10": 0.24, "HSE06-D3(BJ)": 0.15, "rev-vdW-DF2": 0.25, "RPBE": 0.36, "ωB97M-V": 0.22}, {"member": "HfF₄(100) with one added HfF₄ unit", "note": "F* + HCl → Cl* + HF. The surfaces before and after are each in the lowest form that was found with the ligand on that atom, and not the path's own. Any moves count from a rebuilt surface, 0.09 eV below the prepared one in r²SCAN+rVV10, in which the Hf atom has 6 F as neighbours. r²SCAN+rVV10 chose those forms, and in rev-vdW-DF2, RPBE and HSE06-D3(BJ) the path's own starting surface is lower, and in RPBE the path's own product is lower. Its own record lists a doubt.", "r²SCAN+rVV10": 0.23, "rev-vdW-DF2": 0.25, "RPBE": 0.29, "HSE06-D3(BJ)": 0.14, "ωB97M-V": 0.22}, {"member": "InF₃(01-12)", "note": "F* + HCl → Cl* + HF.", "r²SCAN+rVV10": -0.31, "HSE06-D3(BJ)": -0.44, "rev-vdW-DF2": -0.35, "RPBE": -0.21, "ωB97M-V": -0.33}, {"member": "LaF₃(0001)", "note": "F* + HCl → Cl* + HF.", "r²SCAN+rVV10": -0.15, "HSE06-D3(BJ)": -0.3, "rev-vdW-DF2": -0.11, "RPBE": 0.06, "ωB97M-V": -0.22}, {"member": "LiF(100)", "note": "F* + HCl → Cl* + HF. Its own record lists a doubt.", "r²SCAN+rVV10": 0.29, "HSE06-D3(BJ)": 0.1, "rev-vdW-DF2": 0.37, "RPBE": 0.46, "ωB97M-V": 0.25}, {"member": "MgF₂(110)", "note": "F* + HCl → Cl* + HF. Once the gas had left, the ligand moved to another atom. A first search with the ligand held on the reacting atom put it 0.5 eV higher in r²SCAN+rVV10. Its own record lists a doubt.", "r²SCAN+rVV10": 0.35, "HSE06-D3(BJ)": 0.22, "rev-vdW-DF2": 0.41, "RPBE": 0.53, "ωB97M-V": 0.32}, {"member": "ScF₃(100) at its fivefold site", "note": "F* + HCl → Cl* + HF. Its own record lists a doubt.", "r²SCAN+rVV10": 0.04, "HSE06-D3(BJ)": 0.04, "rev-vdW-DF2": 0.13, "RPBE": 0.32, "ωB97M-V": -0.01}, {"member": "ScF₃(100) at its sixfold site", "note": "F* + HCl → Cl* + HF. The surface after is in the lowest form that was found with the ligand on that atom, and not the path's own. Its own record lists a doubt.", "r²SCAN+rVV10": 0.04, "rev-vdW-DF2": 0.13, "RPBE": 0.32, "HSE06-D3(BJ)": 0.04, "ωB97M-V": -0.02}, {"member": "SnF₄(001)", "note": "F* + HCl → Cl* + HF.", "r²SCAN+rVV10": -0.3, "HSE06-D3(BJ)": -0.43, "rev-vdW-DF2": -0.33, "RPBE": -0.2, "ωB97M-V": -0.36}, {"member": "YF₃(010)", "note": "F* + HCl → Cl* + HF. Its own record lists a doubt.", "r²SCAN+rVV10": 0.12, "HSE06-D3(BJ)": 0.0, "RPBE": 0.31, "ωB97M-V": 0.08}, {"member": "ZnF₂(110)", "note": "F* + HCl → Cl* + HF. The surface after is in the lowest form that was found with the ligand on that atom, and not the path's own.", "r²SCAN+rVV10": -0.25, "rev-vdW-DF2": -0.29, "RPBE": -0.08, "HSE06-D3(BJ)": -0.3, "ωB97M-V": -0.29}, {"member": "ZnF₂(110) with one added ZnF₂ unit", "note": "F* + HCl → Cl* + HF. The surface after is in the lowest form that was found with the ligand on that atom, and not the path's own. r²SCAN+rVV10 chose that product, and in RPBE the path's own is lower. Its own record lists a doubt.", "r²SCAN+rVV10": -0.41, "rev-vdW-DF2": -0.43, "RPBE": -0.33, "HSE06-D3(BJ)": -0.53, "ωB97M-V": -0.42}, {"member": "amorphous AlF₃", "note": "F* + HCl → Cl* + HF. Its own record lists a doubt.", "r²SCAN+rVV10": 0.33, "HSE06-D3(BJ)": 0.23, "rev-vdW-DF2": 0.33, "RPBE": 0.33, "ωB97M-V": 0.3}, {"member": "amorphous AlOF", "note": "F* + HCl → Cl* + HF. The surfaces before and after are each in the lowest form that was found with the ligand on that atom, and not the path's own. In that form, 1 of the surface's own O has changed site. That state's energy includes this, on which the methods can differ much. Any moves count from a rebuilt surface, 0.21 eV below the prepared one in r²SCAN+rVV10, in which the Al atom has 4 F and 2 O as neighbours. An O and an F have also traded sites about 5 Å from that atom, which gives 0.05 eV of that gain. Its own record lists a doubt.", "r²SCAN+rVV10": 0.29, "rev-vdW-DF2": 0.33, "RPBE": 0.4, "HSE06-D3(BJ)": 0.18, "ωB97M-V": 0.28}, {"member": "amorphous Al₂O₃ with 7.2 F per nm²", "note": "F* + HCl → Cl* + HF. It's on the prepared surface, which can rebuild to a lower form. Its own record lists a doubt.", "r²SCAN+rVV10": 0.24, "HSE06-D3(BJ)": 0.12, "rev-vdW-DF2": 0.24, "RPBE": 0.29, "ωB97M-V": 0.21}, {"member": "amorphous HfF₄", "note": "F* + HCl → Cl* + HF. Its own record lists a doubt.", "r²SCAN+rVV10": 0.19, "HSE06-D3(BJ)": 0.1, "rev-vdW-DF2": 0.21, "RPBE": 0.33, "ωB97M-V": 0.17}, {"member": "amorphous HfOF₂", "note": "F* + HCl → Cl* + HF. The surfaces before and after are each in the lowest form that was found with the ligand on that atom, and not the path's own. Any moves count from a rebuilt surface, 0.24 eV below the prepared one in r²SCAN+rVV10, in which the Hf atom has moved 2.1 Å and has 6 F and 1 O as neighbours. r²SCAN+rVV10 chose those forms, and in RPBE the path's own starting surface is lower, and in RPBE the path's own product is lower. Its own record lists a doubt.", "r²SCAN+rVV10": 0.25, "rev-vdW-DF2": 0.26, "RPBE": 0.31, "HSE06-D3(BJ)": 0.15, "ωB97M-V": 0.23}, {"member": "amorphous HfO₂ with 6.7 F per nm²", "note": "F* + HCl → Cl* + HF. The whole face can rebuild to a lower form. The surfaces before and after are each in the lowest form that was found with the ligand on that atom, and not the path's own. Any moves count from a rebuilt surface, 0.21 eV below the prepared one in r²SCAN+rVV10, in which the Hf atom has 5 F and 1 O as neighbours. An O and an F beside that atom have traded sites. Its own record lists a doubt.", "r²SCAN+rVV10": 0.2, "rev-vdW-DF2": 0.18, "RPBE": 0.27, "HSE06-D3(BJ)": 0.03, "ωB97M-V": 0.18}, {"member": "amorphous SiO₂ with 4.1 F per nm²", "note": "F* + HCl → Cl* + HF. It's on the prepared surface, which can rebuild to a lower form. Its own record lists a doubt.", "r²SCAN+rVV10": 0.57, "CCSD(T) on a cluster": 0.59, "HSE06-D3(BJ)": 0.47, "rev-vdW-DF2": 0.52, "RPBE": 0.52, "ωB97M-V": 0.54}, {"member": "fluorinated bixbyite In₂O₃(111), with 3.4 F per nm²", "note": "F* + HCl → Cl* + HF. Its own record lists a doubt. ", "r²SCAN+rVV10": -0.39, "HSE06-D3(BJ)": -0.57, "rev-vdW-DF2": -0.37, "RPBE": -0.18, "ωB97M-V": -0.43}, {"member": "fluorinated bixbyite Y₂O₃(111), with 3.1 F per nm²", "note": "F* + HCl → Cl* + HF. Once the gas had left, the ligand moved to another atom. A first search with the ligand held on the reacting atom put it 0.4 eV higher in r²SCAN+rVV10. Its own record lists a doubt.", "r²SCAN+rVV10": -0.4, "HSE06-D3(BJ)": -0.58, "rev-vdW-DF2": -0.33, "RPBE": -0.19, "ωB97M-V": -0.44}, {"member": "fluorinated monoclinic HfO₂(-111), with 18.3 F per nm²", "note": "F* + HCl → Cl* + HF. Once the gas had left, the ligand moved to another atom. It's on the prepared surface, which can rebuild to a lower form. Its own record lists a doubt. ", "r²SCAN+rVV10": 0.46, "HSE06-D3(BJ)": 0.26, "rev-vdW-DF2": 0.45, "RPBE": 0.64, "ωB97M-V": 0.41}, {"member": "fluorinated monoclinic ZrO₂(-111), with 18.0 F per nm²", "note": "F* + HCl → Cl* + HF. Once the gas had left, the ligand moved to another atom. It's on the prepared surface, which can rebuild to a lower form. Its own record lists a doubt.", "r²SCAN+rVV10": 0.39, "HSE06-D3(BJ)": 0.23, "rev-vdW-DF2": 0.39, "RPBE": 0.67, "ωB97M-V": 0.34}, {"member": "fluorinated rutile SnO₂(110), with 9.3 F per nm²", "note": "F* + HCl → Cl* + HF. Its own record lists a doubt.", "r²SCAN+rVV10": -0.22, "HSE06-D3(BJ)": -0.38, "rev-vdW-DF2": -0.25, "RPBE": -0.08}, {"member": "fluorinated wurtzite ZnO(10-10), with 11.9 F per nm²", "note": "F* + HCl → Cl* + HF. It's on the prepared surface, which can rebuild to a lower form. Its own record lists a doubt.", "r²SCAN+rVV10": -0.54, "HSE06-D3(BJ)": -0.65, "rev-vdW-DF2": -0.53, "RPBE": -0.42, "ωB97M-V": -0.53}, {"member": "fluorinated α-Al₂O₃(0001), with 10.2 F per nm²", "note": "F* + HCl → Cl* + HF. It's on the prepared surface, which can rebuild to a lower form. Its own record lists a doubt.", "r²SCAN+rVV10": 0.2, "HSE06-D3(BJ)": 0.08, "rev-vdW-DF2": 0.2, "RPBE": 0.25, "ωB97M-V": 0.17}, {"member": "fluorinated α-Al₂O₃(0001), with 15.3 F per nm²", "note": "F* + HCl → Cl* + HF. Its own record lists a doubt.", "r²SCAN+rVV10": 1.15, "HSE06-D3(BJ)": 0.95, "rev-vdW-DF2": 1.1, "RPBE": 1.3, "ωB97M-V": 1.07}, {"member": "fluorinated β-Ga₂O₃(010), with 11.6 F per nm²", "note": "F* + HCl → Cl* + HF. It's on the prepared surface, which can rebuild to a lower form. Its own record lists a doubt.", "r²SCAN+rVV10": -0.38, "HSE06-D3(BJ)": -0.53, "rev-vdW-DF2": -0.38, "RPBE": -0.22, "ωB97M-V": -0.39}, {"member": "α-AlF₃(01-12) at its fivefold site", "note": "F* + HCl → Cl* + HF. Once the gas had left, the ligand moved to another atom. A first search with the ligand held on the reacting atom put it 0.7 eV higher in r²SCAN+rVV10. Its own record lists a doubt.", "r²SCAN+rVV10": 0.35, "HSE06-D3(BJ)": 0.25, "rev-vdW-DF2": 0.34, "RPBE": 0.42, "ωB97M-V": 0.31}, {"member": "α-AlF₃(01-12) at its sixfold site", "note": "F* + HCl → Cl* + HF. Its own record lists a doubt.", "r²SCAN+rVV10": 0.35, "HSE06-D3(BJ)": 0.25, "rev-vdW-DF2": 0.35, "RPBE": 0.41, "ωB97M-V": 0.31}, {"member": "α-AlF₃(01-12) with one added AlF₃ unit", "note": "F* + HCl → Cl* + HF. Its own record lists a doubt.", "r²SCAN+rVV10": 0.31, "HSE06-D3(BJ)": 0.22, "rev-vdW-DF2": 0.31, "RPBE": 0.3, "ωB97M-V": 0.29}, {"member": "α-AlF₃(11-20)", "note": "F* + HCl → Cl* + HF.", "r²SCAN+rVV10": 0.27, "HSE06-D3(BJ)": 0.18, "rev-vdW-DF2": 0.28, "RPBE": 0.37, "ωB97M-V": 0.24}, {"member": "α-cristobalite SiO₂(101) with 4.9 F per nm²", "note": "F* + HCl → Cl* + HF.", "r²SCAN+rVV10": 0.54, "CCSD(T) on a cluster": 0.55, "HSE06-D3(BJ)": 0.42, "rev-vdW-DF2": 0.48, "RPBE": 0.52, "ωB97M-V": 0.5}, {"member": "β-PbF₂(111)", "note": "F* + HCl → Cl* + HF. With a first anionic ligand this site rebuilds locally, which in three cases gained only 0.1 to 0.2 eV in r²SCAN+rVV10. The other methods probably differ mostly over that, and not over the exchange. The vacancy rebuilds likewise. It's on the prepared surface, which can rebuild to a lower form. Its own record lists a doubt.", "r²SCAN+rVV10": -0.48, "HSE06-D3(BJ)": -0.26, "rev-vdW-DF2": 0.12, "RPBE": 0.83, "ωB97M-V": -0.44}, {"member": "β-Si₃N₄(0001) with 6.0 F and 6.0 NH per nm²", "note": "F* + HCl → Cl* + HF. Its own record lists a doubt.", "r²SCAN+rVV10": 0.66, "CCSD(T) on a cluster": 0.64, "HSE06-D3(BJ)": 0.48, "rev-vdW-DF2": 0.58, "RPBE": 0.7, "ωB97M-V": 0.6}, {"member": "β-ZrF₄(-111)", "note": "F* + HCl → Cl* + HF.", "r²SCAN+rVV10": 0.27, "HSE06-D3(BJ)": 0.19, "rev-vdW-DF2": 0.29, "RPBE": 0.35, "ωB97M-V": 0.29}, {"member": "β-ZrF₄(100)", "note": "F* + HCl → Cl* + HF. Its own record lists a doubt.", "r²SCAN+rVV10": 0.25, "HSE06-D3(BJ)": 0.18, "rev-vdW-DF2": 0.27, "RPBE": 0.39, "ωB97M-V": 0.27}, {"member": "β-ZrF₄(100) with one added ZrF₄ unit", "note": "F* + HCl → Cl* + HF. The surfaces before and after are each in the lowest form that was found with the ligand on that atom, and not the path's own. Any moves count from a rebuilt surface, 0.06 eV below the prepared one in r²SCAN+rVV10, in which the Zr atom has 6 F as neighbours. r²SCAN+rVV10 chose those forms, and in rev-vdW-DF2, RPBE and HSE06-D3(BJ) the path's own starting surface is lower, and in RPBE the path's own product is lower. Its own record lists a doubt.", "r²SCAN+rVV10": 0.25, "rev-vdW-DF2": 0.28, "RPBE": 0.33, "HSE06-D3(BJ)": 0.18, "ωB97M-V": 0.28}]}]}